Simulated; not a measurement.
{"formula": "C6H18N4O4", "space_group": "P2_1/c", "property": "Bader charges", "method": {"name": "r²SCAN+rVV10, with Bader's analysis of the density", "program": "our DFT code", "known_error": "In our tests on over 100 crystals, our DFT code's and VASP's mean charges of an element differed by 0.01 e in the median, and by about 0.3 e at most, in perchlorates, where our DFT code's match a calculation with all the electrons."}, "notes": ["Sites are numbered by element in the order of the structure's list, and are given only where an element's atoms differ by 0.05 e or more.", "A Bader charge is not an oxidation state: in a salt it's usually smaller, and in an alloy it also counts how the atoms share the space.", "Our own script averages the atoms' charges, and gives any maximum of the density on a bond between two like atoms of a non-metal or metalloid to those atoms.", "The remaining notes are on the crystal's structure and ground state.", "In a crystal of molecules, the gap in r²SCAN+rVV10 was typically 35 to 45% narrower than by G₀W₀ in our tests."], "values": {"mean_charges_e": {"C": 0.84, "H": 0.3, "O": -1.24, "N": -1.35}, "charges_of_unlike_sites_e": {"C1": 0.01, "C2": 0.48, "C3": 2.03, "H1": 0.01, "H2": 0.62, "H3": 0.49, "H4": 0.0, "H5": 0.03, "H6": 0.5, "H7": 0.5, "H8": 0.01, "H9": 0.49, "O1": -1.19, "O2": -1.3}, "mean_basin_volumes_Å3": {"C": 6.6, "H": 4.4, "O": 15.9, "N": 17.2}}, "structure": {"cell": {"a": 5.13, "b": 7.079, "c": 14.175, "beta": 100.08}, "sites": [["C", "4e", 0.0395, 0.0619, 0.0441], ["C", "4e", 0.1916, 0.5951, 0.4042], ["C", "4e", 0.452, 0.1065, 0.3597], ["H", "4e", 0.1132, 0.1981, 0.0231], ["H", "4e", 0.146, 0.6492, 0.8497], ["H", "4e", 0.1373, 0.6021, 0.1197], ["H", "4e", 0.2016, -0.0049, 0.0936], ["H", "4e", 0.2538, 0.0376, 0.8756], ["H", "4e", 0.236, 0.2036, 0.2363], ["H", "4e", 0.2846, 0.5161, 0.0257], ["H", "4e", 0.3609, 0.6528, 0.4539], ["H", "4e", 0.4176, 0.7064, 0.26], ["O", "4e", 0.1243, 0.7212, 0.3242], ["O", "4e", 0.2514, 0.0661, 0.397], ["N", "4e", 0.3031, 0.5681, 0.0936], ["N", "4e", 0.4235, 0.1877, 0.2732]], "relaxed_in": "r²SCAN+rVV10", "starting_structure": "a measured one from the Crystallography Open Database"}, "ground_state": {"method": "r²SCAN+rVV10", "program": "our DFT code", "energy_above_hull_meV_per_atom": 73, "magnetic_order": "none"}, "notes_on_the_results": {"notes": ["The remaining notes are on the crystal's structure and ground state.", "Its volume ends 8% smaller than in the measured structure from which it began. The calculation leaves out thermal and zero-point expansion."]}, "run_times": {"this_property": ["Our DFT code, r²SCAN+rVV10 single point with Bader charges (64 atoms, 84 k-points): 23 s on 16 vCPUs (AMD EPYC)."]}}